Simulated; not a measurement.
{"formula": "BaCa2Mg9", "space_group": "R-3m", "property": "electric field gradients and quadrupole couplings", "method": {"name": "r²SCAN", "program": "dft", "known_error": "In our tests on 74 crystals, 83 quadrupole couplings of various elements lay typically 10% from the measured ones, and within 25% four times in five, though small ones can be far off."}, "notes": ["The gradients are for atoms at rest. Vzz is the tensor's principal value of largest size. A coupling is the size of eQVzz/h, for the isotope's tabulated quadrupole moment Q (Stone, IAEA, INDC(NDS)-0833, 2021). A site's number counts its element's sites in the structure's order."], "caution": "Some of these results are doubtful; see the notes after them.", "structure": {"cell": {"a": 6.287, "c": 30.186}, "sites": [["Ba", "3a", 0, 0, 0], ["Ca", "6c", 0, 0, 0.1446], ["Mg", "3b", 0, 0, 0.5], ["Mg", "6c", 0, 0, 0.3338], ["Mg", "18h", 0.165, 0.835, 0.2488]], "relaxed_in": "r²SCAN", "starting_structure": "a calculated one from the Alexandria database"}, "values": {"sites": {"Ba": {"Vzz_1e21_V_per_m2": null}, "Ca": {"Vzz_1e21_V_per_m2": null}, "Mg1": {"Vzz_1e21_V_per_m2": -0.29, "asymmetry": 0.0, "Vzz_axis": "along c", "isotope": "25Mg", "quadrupole_coupling_size_MHz": 1.39, "highest_NQR_line_MHz": 0.416}, "Mg2": {"Vzz_1e21_V_per_m2": -0.77, "asymmetry": 0.0, "Vzz_axis": "along c", "isotope": "25Mg", "quadrupole_coupling_size_MHz": 3.71, "highest_NQR_line_MHz": 1.11}, "Mg3": {"Vzz_1e21_V_per_m2": 0.26, "asymmetry": 0.26, "Vzz_axis": "at right angles to c", "isotope": "25Mg", "quadrupole_coupling_size_MHz": 1.27, "highest_NQR_line_MHz": 0.376}}}, "ground_state": {"method": "r²SCAN", "program": "dft", "energy_above_hull_meV_per_atom": 6, "magnetic_order": "none"}, "notes_on_the_results": {"notes": ["In 10²¹ V/m², Vzz comes out as +0.08 (asymmetry 0.00) at Ba and +0.25 (asymmetry 0.00) at Ca. That isn't given as a value, since it changes much with the k-points.", "At Mg1, a coarser mesh of k-points changes the gradient by 19%.", "At Mg2, a coarser mesh of k-points changes the gradient by 5%.", "At Mg3, a coarser mesh of k-points changes the gradient by 11%."]}, "run_times": {"this_property": ["r²SCAN single point with electric field gradients (12 atoms, 500 k-points): 8 s on 16 vCPUs (AMD EPYC).", "r²SCAN single point with electric field gradients (12 atoms, 256 k-points): 17 s on 4 vCPUs (AMD EPYC).", "Together these used 3.3 vCPU-minutes."]}}